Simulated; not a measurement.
{"conductor": "Ag (fcc)", "boundary": "Σ35 (513)[11-2] symmetric tilt boundary", "disorientation_deg": 34.0, "series": ["The resistance of grain boundaries in Ag (fcc): symmetric tilt about [11-2]", "The resistance of the Σ35 (513)[11-2] symmetric tilt boundary in cubic conductors"], "method": "Landauer transmission at zero bias between two semi-infinite perfect crystals, from plane-wave PAW DFT in our DFT code, in r²SCAN, PBEsol and LAK (the meta-GGA of Lebeda, Aschebrock and Kümmel), all on one structure. The junction's potential comes from a slab of 70 atoms, with about 15 Å or more of each crystal, k-points that span 38 Å or more, a Gaussian smearing of 0.1 eV and no search for lower electronic states. Each crystal's potential comes from a bulk run of its own. The plane waves fade out smoothly around 420 eV in r²SCAN, 330 eV in PBEsol and 570 eV in LAK. The conductance per area, G, is averaged over the electrons' energies at 300 K, with the atoms at rest, and is summed over 3,720 inequivalent k-points in r²SCAN, which the program refined. With G₁ and G₂ the perfect crystals' ballistic conductances, the specific resistance is 1/G − (1/G₁ + 1/G₂)/2, a formula that takes the arriving electrons' directions to be randomised. 1 fΩ m² is 10⁻¹⁵ Ω m². In r²SCAN, PBEsol and LAK we left out the program's second self-consistent run, at 300 K and on refined k-points.", "structure_found_by": "The clean boundary is flat, ordered and at 0 K. 3,038 trials on interatomic potentials, ranked by the learned potential PET-MAD, proposed its forms. r²SCAN relaxed the best in a periodic bicrystal, whose boundaries are about 13 Å apart, and this is the lowest that ended soundly, or the simplest that ties with it. It was then set between two perfect crystals at r²SCAN's lattice, which were held at the offset of that bicrystal's grains, and r²SCAN relaxed the 18 Å between them again, in a slab with about 7 Å or more of each.", "tests": "On 15 ordered grain boundaries in 11 conductors, 25 Å of each crystal in the slab changed the resistance by at most 0.5%. Relaxing a region about 10 Å thicker around each of those boundaries changed its resistance by at most 2%. As a second code, SIESTA with TBtrans repeated 200 of our smaller ordered boundaries in PBEsol, on the same structures and by the same formula. Of those, 95 had a guest, and 183 were drawn at random. It gave no result on 2 more. Our DFT code's whole resistance differed from SIESTA's by a median 1.3%, and by at most 20%.", "lab_check": "This method missed its lab check. As a share of what measured polycrystals show for each boundary crossed, which is itself uncertain by up to twofold, the median resistance of clean coincidence boundaries was about 90% in Al, 20% in Cu and 20% in Ni. Against less certain measurements it was about 50% in Au and 80% in Mo. Aluminium's coherent twin resisted 9 times as much as in its one measurement, in each of two programs. Earlier studies by this method missed too, as real boundaries in bulk metals resisted more than the calculated ones.", "results": {"r²SCAN": {"specific_resistance_fOhm_m2": 0.0948, "conductance_per_fOhm_m2": 0.8214, "perfect_crystal's_ballistic_conductance_per_fOhm_m2": 0.891, "percent_of_channels_reflected": 7.79, "program's_estimate_of_the_k_sum's_error_in_the_conductance_percent": 0.3}, "PBEsol": {"specific_resistance_fOhm_m2": 0.102, "conductance_per_fOhm_m2": 0.8141, "perfect_crystal's_ballistic_conductance_per_fOhm_m2": 0.887, "percent_of_channels_reflected": 8.27, "program's_estimate_of_the_k_sum's_error_in_the_conductance_percent": 0.2}, "LAK": {"specific_resistance_fOhm_m2": 0.0918, "conductance_per_fOhm_m2": 0.8238, "perfect_crystal's_ballistic_conductance_per_fOhm_m2": 0.891, "percent_of_channels_reflected": 7.56, "program's_estimate_of_the_k_sum's_error_in_the_conductance_percent": 0.2}}, "range_across_methods_as_percent_of_their_mean": 10.2, "resistivity_that_one_such_boundary_across_a_line_every_10_nm_would_add_uOhm_cm": {"r²SCAN": 0.948, "PBEsol": 1.02, "LAK": 0.918}, "copper_calculated_likewise": {"boundary": "Σ35 (513)[11-2] symmetric tilt boundary", "specific_resistance_fOhm_m2": {"r²SCAN": 0.105, "PBEsol": 0.104, "LAK": 0.108}, "this_boundary's_over_that": {"r²SCAN": 0.9, "PBEsol": 0.98, "LAK": 0.85}}, "the_boundary": {"about": "In r²SCAN, for the clean boundary in the periodic bicrystal. A bond joins atoms within 3.5 Å. An atom is disturbed if its neighbours lie, as a root mean square, over a tenth of the shortest bond from their places in either grain.", "lattice_constants_A": [4.105, 4.105, 4.105], "energy_J_m2": 0.457, "excess_volume_A3_per_A2": 0.29, "repeat's_area_A2": 24.9, "the_boundary's_plane_is": "a mirror", "disturbed_atoms_per_nm2": 24.1, "net_bonds_missing_per_nm2": 4.0, "shortest_distances_A": {"bicrystal": {"Ag–Ag": 2.7}, "bulk": {"Ag–Ag": 2.9}}}, "its_electrons": {"method": "r²SCAN", "percent_reflected_at_0.15_eV_below_the_Fermi_level_at_it_and_0.15_eV_above": [6.8, 7.8, 8.9], "least_and_most_Bader_charge_e": {"between_the_crystals": {"Ag": [-0.03, 0.03]}, "in_the_lower_crystal": {"Ag": 0.0}}}, "structure": {"repeat_in_the_plane_A": [[5.0276, 0.0, 0.0], [-0.8379, 4.9573, 0.0]], "lower_crystal": {"fills_the_heights_below_A": 3.615, "vectors_A": [[0.8379, -4.9573, 0.0], [5.0276, 0.0, 0.0], [2.5138, -1.2747, 0.6939]], "atoms_A": [["Ag", 1.257, 0.637, 6.044]]}, "atoms_between_A": [["Ag", 3.764, 4.462, 3.968], ["Ag", 1.254, 3.189, 4.647], ["Ag", 3.761, 1.915, 5.356], ["Ag", 1.255, 0.641, 6.028], ["Ag", 2.919, 4.323, 6.758], ["Ag", 0.419, 3.052, 7.402], ["Ag", 2.91, 1.772, 8.159], ["Ag", 0.436, 0.502, 8.772], ["Ag", 2.057, 4.182, 9.573], ["Ag", -0.389, 2.893, 10.117], ["Ag", 2.071, 1.674, 11.066], ["Ag", 4.664, 0.322, 11.434], ["Ag", 1.414, 4.204, 12.781], ["Ag", 4.011, 2.761, 12.781], ["Ag", 4.664, 0.322, 14.127], ["Ag", 2.071, 1.674, 14.496], ["Ag", -0.389, 2.893, 15.445], ["Ag", 2.057, 4.182, 15.988], ["Ag", 0.436, 0.502, 16.79], ["Ag", 2.91, 1.772, 17.403], ["Ag", 0.419, 3.052, 18.16], ["Ag", 2.919, 4.323, 18.804], ["Ag", 1.255, 0.641, 19.534], ["Ag", 3.761, 1.915, 20.206], ["Ag", 1.254, 3.189, 20.915], ["Ag", 3.764, 4.462, 21.594]], "upper_crystal": {"fills_the_heights_above_A": 21.947, "vectors_A": [[-0.8379, 4.9573, 0.0], [-5.0276, 0.0, 0.0], [-2.5138, 1.2747, 0.6939]], "atoms_A": [["Ag", 2.933, 4.32, 18.824]]}}, "run_times": ["r²SCAN relaxation between two leads, in our DFT code (46 atoms): 97 s on 16 vCPUs (Intel Xeon 6975P-C).", "r²SCAN transmission in our DFT code (70 atoms): 3,881 s on 16 vCPUs (AMD EPYC 9755).", "PBEsol transmission in our DFT code (70 atoms): 2,056 s on 16 vCPUs (Intel Xeon 6975P-C).", "LAK transmission in our DFT code (70 atoms): 3,601 s on 16 vCPUs (Intel Xeon 6975P-C)."]}